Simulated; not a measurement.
{"series": "Core levels after adsorption of aniline on the bare (100) faces of group IV", "what_changes": "the crystal", "about": "These values are gathered from the members' own records, and the series may have further members that aren't given here. A pair of members is compared in the methods that have both. The methods disagree on it if two put it in opposite orders, each by more than any stated margin, and it's otherwise too close to tell if one is within that margin. Signs are counted likewise. A percentage is null where the mean size is within the margin. Agreement between methods doesn't show that they're right.", "quantities": [{"quantity": "N 1s binding energy from the clean face's vacuum level, in eV", "methods_and_checks": ["Plane-wave PAW DFT in VASP 6.6.1, as the difference of total energies with and without a core hole, corrected on a surface for the hole's periodic images. Each functional takes the same structure, which r²SCAN+rVV10 in our DFT code relaxed, mostly from a learned potential's proposal. Each element's binding energies are tied to one measured line, so the functionals' agreement on their size shows little, and it's their changes between members that test them. The runs have a frozen core, and on our test molecules r²SCAN's 2p shifts of Al, Si, P and S were on average 6 to 7% larger than all-electron PySCF's, by up to 0.6 eV, and some metals' were off by as large a share or more. A small shift whose initial- and final-state parts nearly cancel can be off by a larger one. A member with unlike atoms of an element gives the sort that its note names. Unless the quantity names an element, that atom can be of another element from one member to the next, as the one that binds comes first. Outside metals each face has its own zero, its vacuum level, so a change of binding energy between faces includes that of their potentials, and spectra wouldn't show it as it stands. Members can differ in their site and coverage, and their own records have the known errors."], "members": [{"member": "bare Si(100), with buckled dimers (p(2×2))", "note": "1s of N in aniline, bonded to 2 H and C, and to Si of the surface", "r²SCAN": 406.58, "HSE06": 406.59, "PBEsol": 406.46}, {"member": "bare Si₀.₅Ge₀.₅(100), with buckled dimers (p(2×2))", "note": "1s of N in aniline, bonded to 2 H and C, and to Si of the surface", "r²SCAN": 406.35, "HSE06": 406.38, "PBEsol": 406.21}, {"member": "bare Ge(100), with buckled dimers (p(2×2))", "note": "1s of N in aniline, bonded to 2 H and C, and to Ge of the surface", "r²SCAN": 405.89, "HSE06": 405.89, "PBEsol": 405.77}], "agreement": {"margin": 0.1, "all methods": {"on_each_member's_sign": {"agree": 3, "disagree": 0}, "on_each_pair's_order": {"agree": 3, "disagree": 0}}, "HSE06 against r²SCAN": {"on_each_member's_sign": {"agree": 3, "disagree": 0}, "on_each_pair's_order": {"agree": 3, "disagree": 0}, "mean_difference": 0.0133, "mean_absolute_difference_as_percent_of_the_mean_size": 0.0, "mean_absolute_difference_in_changes_between_members_as_percent_of_their_mean_size": 4.3}, "PBEsol against r²SCAN": {"on_each_member's_sign": {"agree": 3, "disagree": 0}, "on_each_pair's_order": {"agree": 3, "disagree": 0}, "mean_difference": -0.127, "mean_absolute_difference_as_percent_of_the_mean_size": 0.0, "mean_absolute_difference_in_changes_between_members_as_percent_of_their_mean_size": 2.9}}}, {"quantity": "shift from free aniline's N bonded to 2 H and C, in eV", "methods_and_checks": ["Plane-wave PAW DFT in VASP 6.6.1, as the difference of total energies with and without a core hole, corrected on a surface for the hole's periodic images. Each functional takes the same structure, which r²SCAN+rVV10 in our DFT code relaxed, mostly from a learned potential's proposal. Each element's binding energies are tied to one measured line, so the functionals' agreement on their size shows little, and it's their changes between members that test them. The runs have a frozen core, and on our test molecules r²SCAN's 2p shifts of Al, Si, P and S were on average 6 to 7% larger than all-electron PySCF's, by up to 0.6 eV, and some metals' were off by as large a share or more. A small shift whose initial- and final-state parts nearly cancel can be off by a larger one. A member with unlike atoms of an element gives the sort that its note names. Unless the quantity names an element, that atom can be of another element from one member to the next, as the one that binds comes first. Outside metals each face has its own zero, its vacuum level, so a change of binding energy between faces includes that of their potentials, and spectra wouldn't show it as it stands. Members can differ in their site and coverage, and their own records have the known errors."], "members": [{"member": "bare Si(100), with buckled dimers (p(2×2))", "note": "1s of N in aniline, bonded to 2 H and C, and to Si of the surface; counted from free aniline's N bonded to 2 H and C", "r²SCAN": 1.29, "HSE06": 1.32, "PBEsol": 1.15}, {"member": "bare Si₀.₅Ge₀.₅(100), with buckled dimers (p(2×2))", "note": "1s of N in aniline, bonded to 2 H and C, and to Si of the surface; counted from free aniline's N bonded to 2 H and C", "r²SCAN": 1.07, "HSE06": 1.1, "PBEsol": 0.9}, {"member": "bare Ge(100), with buckled dimers (p(2×2))", "note": "1s of N in aniline, bonded to 2 H and C, and to Ge of the surface; counted from free aniline's N bonded to 2 H and C", "r²SCAN": 0.61, "HSE06": 0.61, "PBEsol": 0.46}], "agreement": {"margin": 0.1, "all methods": {"on_each_member's_sign": {"agree": 3, "disagree": 0}, "on_each_pair's_order": {"agree": 3, "disagree": 0}}, "HSE06 against r²SCAN": {"on_each_member's_sign": {"agree": 3, "disagree": 0}, "on_each_pair's_order": {"agree": 3, "disagree": 0}, "mean_difference": 0.02, "mean_absolute_difference_as_percent_of_the_mean_size": 2.0, "mean_absolute_difference_in_changes_between_members_as_percent_of_their_mean_size": 4.4}, "PBEsol against r²SCAN": {"on_each_member's_sign": {"agree": 3, "disagree": 0}, "on_each_pair's_order": {"agree": 3, "disagree": 0}, "mean_difference": -0.153, "mean_absolute_difference_as_percent_of_the_mean_size": 15.5, "mean_absolute_difference_in_changes_between_members_as_percent_of_their_mean_size": 4.4}}}, {"quantity": "C 1s binding energy from the clean face's vacuum level, in eV", "methods_and_checks": ["Plane-wave PAW DFT in VASP 6.6.1, as the difference of total energies with and without a core hole, corrected on a surface for the hole's periodic images. Each functional takes the same structure, which r²SCAN+rVV10 in our DFT code relaxed, mostly from a learned potential's proposal. Each element's binding energies are tied to one measured line, so the functionals' agreement on their size shows little, and it's their changes between members that test them. The runs have a frozen core, and on our test molecules r²SCAN's 2p shifts of Al, Si, P and S were on average 6 to 7% larger than all-electron PySCF's, by up to 0.6 eV, and some metals' were off by as large a share or more. A small shift whose initial- and final-state parts nearly cancel can be off by a larger one. A member with unlike atoms of an element gives the sort that its note names. Unless the quantity names an element, that atom can be of another element from one member to the next, as the one that binds comes first. Outside metals each face has its own zero, its vacuum level, so a change of binding energy between faces includes that of their potentials, and spectra wouldn't show it as it stands. Members can differ in their site and coverage, and their own records have the known errors."], "members": [{"member": "bare Si(100), with buckled dimers (p(2×2))", "note": "1s of C in aniline, bonded to H and 2 C, and to Si of the surface", "r²SCAN": 289.78, "HSE06": 289.79, "PBEsol": 289.8}, {"member": "bare Si₀.₅Ge₀.₅(100), with buckled dimers (p(2×2))", "note": "1s of C in aniline, bonded to 2 C and N; its own record has a doubt. Its energy was slow to settle, probably as electrons drifted into a level that the hole pulls down, so every functional's value may include some or all of that transfer.", "HSE06": 291.39, "PBEsol": 291.31}, {"member": "bare Ge(100), with buckled dimers (p(2×2))", "note": "1s of C in aniline, bonded to 2 C and N; its own record has a doubt. Its energy was slow to settle, probably as electrons drifted into a level that the hole pulls down, so every functional's value may include some or all of that transfer.", "HSE06": 291.23, "PBEsol": 291.11}]}, {"quantity": "shift from free aniline's C bonded to H and 2 C, in eV", "methods_and_checks": ["Plane-wave PAW DFT in VASP 6.6.1, as the difference of total energies with and without a core hole, corrected on a surface for the hole's periodic images. Each functional takes the same structure, which r²SCAN+rVV10 in our DFT code relaxed, mostly from a learned potential's proposal. Each element's binding energies are tied to one measured line, so the functionals' agreement on their size shows little, and it's their changes between members that test them. The runs have a frozen core, and on our test molecules r²SCAN's 2p shifts of Al, Si, P and S were on average 6 to 7% larger than all-electron PySCF's, by up to 0.6 eV, and some metals' were off by as large a share or more. A small shift whose initial- and final-state parts nearly cancel can be off by a larger one. A member with unlike atoms of an element gives the sort that its note names. Unless the quantity names an element, that atom can be of another element from one member to the next, as the one that binds comes first. Outside metals each face has its own zero, its vacuum level, so a change of binding energy between faces includes that of their potentials, and spectra wouldn't show it as it stands. Members can differ in their site and coverage, and their own records have the known errors."], "members": [{"member": "bare Si(100), with buckled dimers (p(2×2))", "note": "1s of C in aniline, bonded to H and 2 C, and to Si of the surface; counted from free aniline's C bonded to H and 2 C (the one at 290.08 eV in r²SCAN, 1.39 and 1.39 Å from its heavy neighbours). Of its like atoms that share a line, only the one with the hole gives the shift. They differ in the gas, so a step to another member can include a change of atom.", "r²SCAN": -0.3, "HSE06": -0.36, "PBEsol": -0.33}, {"member": "bare Si₀.₅Ge₀.₅(100), with buckled dimers (p(2×2))", "note": "1s of C in aniline, bonded to H and 2 C; counted from free aniline's C bonded to H and 2 C (the one at 290.08 eV in r²SCAN, 1.39 and 1.39 Å from its heavy neighbours); its own record has a doubt. Its energy was slow to settle, probably as electrons drifted into a level that the hole pulls down, so every functional's value may include some or all of that transfer. Of its like atoms that share a line, only the one with the hole gives the shift. They differ in the gas, so a step to another member can include a change of atom.", "r²SCAN": 0.0, "HSE06": -0.02, "PBEsol": -0.05}, {"member": "bare Ge(100), with buckled dimers (p(2×2))", "note": "1s of C in aniline, bonded to H and 2 C; counted from free aniline's C bonded to H and 2 C (the one at 290.07 eV in r²SCAN, 1.39 and 1.39 Å from its heavy neighbours); its own record has a doubt. Its energy was slow to settle, probably as electrons drifted into a level that the hole pulls down, so every functional's value may include some or all of that transfer. Of its like atoms that share a line, only the one with the hole gives the shift. They differ in the gas, so a step to another member can include a change of atom.", "HSE06": -0.14, "PBEsol": -0.23}]}, {"quantity": "shift from free aniline's C bonded to N and 2 C, in eV", "methods_and_checks": ["Plane-wave PAW DFT in VASP 6.6.1, as the difference of total energies with and without a core hole, corrected on a surface for the hole's periodic images. Each functional takes the same structure, which r²SCAN+rVV10 in our DFT code relaxed, mostly from a learned potential's proposal. Each element's binding energies are tied to one measured line, so the functionals' agreement on their size shows little, and it's their changes between members that test them. The runs have a frozen core, and on our test molecules r²SCAN's 2p shifts of Al, Si, P and S were on average 6 to 7% larger than all-electron PySCF's, by up to 0.6 eV, and some metals' were off by as large a share or more. A small shift whose initial- and final-state parts nearly cancel can be off by a larger one. A member with unlike atoms of an element gives the sort that its note names. Unless the quantity names an element, that atom can be of another element from one member to the next, as the one that binds comes first. Outside metals each face has its own zero, its vacuum level, so a change of binding energy between faces includes that of their potentials, and spectra wouldn't show it as it stands. Members can differ in their site and coverage, and their own records have the known errors."], "members": [{"member": "bare Si(100), with buckled dimers (p(2×2))", "note": "1s of C in aniline, bonded to 2 C and N; counted from free aniline's C bonded to N and 2 C; its own record has a doubt. Its energy was slow to settle, probably as electrons drifted into a level that the hole pulls down, so every functional's value may include some or all of that transfer.", "PBEsol": -0.54}, {"member": "bare Si₀.₅Ge₀.₅(100), with buckled dimers (p(2×2))", "note": "1s of C in aniline, bonded to 2 C and N; counted from free aniline's C bonded to N and 2 C; its own record has a doubt. Its energy was slow to settle, probably as electrons drifted into a level that the hole pulls down, so every functional's value may include some or all of that transfer.", "r²SCAN": 0.0, "HSE06": -0.02, "PBEsol": -0.09}, {"member": "bare Ge(100), with buckled dimers (p(2×2))", "note": "1s of C in aniline, bonded to 2 C and N; counted from free aniline's C bonded to N and 2 C; its own record has a doubt. Its energy was slow to settle, probably as electrons drifted into a level that the hole pulls down, so every functional's value may include some or all of that transfer.", "HSE06": -0.18, "PBEsol": -0.3}]}, {"quantity": "shift from the substrate's own line, of a surface atom that the species has changed, in eV", "methods_and_checks": ["Plane-wave PAW DFT in VASP 6.6.1, as the difference of total energies with and without a core hole, corrected on a surface for the hole's periodic images. Each functional takes the same structure, which r²SCAN+rVV10 in our DFT code relaxed, mostly from a learned potential's proposal. Each element's binding energies are tied to one measured line, so the functionals' agreement on their size shows little, and it's their changes between members that test them. The runs have a frozen core, and on our test molecules r²SCAN's 2p shifts of Al, Si, P and S were on average 6 to 7% larger than all-electron PySCF's, by up to 0.6 eV, and some metals' were off by as large a share or more. A small shift whose initial- and final-state parts nearly cancel can be off by a larger one. A member with unlike atoms of an element gives the sort that its note names. Unless the quantity names an element, that atom can be of another element from one member to the next, as the one that binds comes first. Outside metals each face has its own zero, its vacuum level, so a change of binding energy between faces includes that of their potentials, and spectra wouldn't show it as it stands. Members can differ in their site and coverage, and their own records have the known errors."], "members": [{"member": "bare Si(100), with buckled dimers (p(2×2))", "note": "2p3/2 of surface Si bonded to 3 Si, and to C of the species", "r²SCAN": 0.18, "PBEsol": 0.18}, {"member": "bare Si₀.₅Ge₀.₅(100), with buckled dimers (p(2×2))", "note": "2p3/2 of surface Si bonded to Si and 2 Ge, and to N of the species", "r²SCAN": 0.63, "HSE06": 0.67, "PBEsol": 0.58}, {"member": "bare Ge(100), with buckled dimers (p(2×2))", "note": "3d5/2 of surface Ge bonded to 3 Ge, and to N of the species", "r²SCAN": 0.41, "HSE06": 0.45, "PBEsol": 0.36}]}]}